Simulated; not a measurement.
{"formula": "BaAuGe", "space_group": "P2_13", "property": "plasma frequency and Fermi velocity", "method": {"name": "r²SCAN", "program": "The DFT code and BoltzTraP2 26.3.1", "known_error": "In our tests on 28 metals, its plasma frequencies missed the measured ones by 13% in the median and were mostly too high, most of all in the magnets Fe and FeSn, at 1.7 and 2.6 times the measured."}, "notes": ["BoltzTraP2 interpolated the bands from 119 irreducible k-points. The sums over the Fermi surface are at 300 K, without spin–orbit coupling. The plasma frequency is Drude's, unscreened. All electrons are taken to have one mean free path λ, which isn't calculated. Correlations that make electrons heavier are left out."], "caution": "Some of these results are doubtful; see the notes after them.", "structure": {"cell": {"a": 6.941}, "sites": [["Ba", "4a", 0.1092, 0.1092, 0.1092], ["Au", "4a", 0.4025, 0.4025, 0.4025], ["Ge", "4a", 0.8233, 0.8233, 0.8233]], "relaxed_in": "r²SCAN", "starting_structure": "a calculated one from the Alexandria database"}, "values": {"plasma_frequency_eV": 1.37, "rms_fermi_velocity_1e5_m_per_s": 2.73, "resistivity_times_mean_free_path_1e-16_ohm_m2": 77.6}, "ground_state": {"method": "r²SCAN", "program": "dft", "energy_above_hull_meV_per_atom": 32, "magnetic_order": "none"}, "notes_on_the_results": {"notes": ["On their own k-mesh, these sums have 0.27 states per eV and atom at the Fermi level.", "In this method it has few carriers, whose number rests on a slight overlap of the bands, so these figures are only rough."]}, "run_times": {"this_property": ["r²SCAN single point with band energies (12 atoms, 128 k-points, bands at 22 k-points): 29 s on 4 vCPUs (AMD EPYC).", "r²SCAN single point with band energies, 4 runs (12 atoms, 128 k-points): from 11 s (bands at 48 k-points) to 66 s (bands at 320 k-points) on 16 vCPUs (AMD EPYC), summing to 2.8 min.", "BoltzTraP2, band interpolation and Boltzmann transport, 3 runs (12 atoms): from 2 s (8 bands, 22 irreducible k-points) to 2 s (6 bands, 119 irreducible k-points) on 4 vCPUs (AMD EPYC), summing to 6 s.", "Together these used 47 vCPU-minutes."]}}